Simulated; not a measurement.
{"formula": "Pt5Zn4Ga", "space_group": "P4/mmm", "property": "Bader charges", "method": {"name": "r²SCAN, with Bader's analysis of the density", "program": "our DFT code", "known_error": "In our tests on over 100 crystals, our DFT code's and VASP's mean charges of an element differed by 0.01 e in the median, and by about 0.3 e at most, in perchlorates, where our DFT code's match a calculation with all the electrons."}, "notes": ["Sites are numbered by element in the order of the structure's list, and are given only where an element's atoms differ by 0.05 e or more.", "A Bader charge is not an oxidation state: in a salt it's usually smaller, and in an alloy it also counts how the atoms share the space.", "Our own script averages the atoms' charges, and gives any maximum of the density on a bond between two like atoms of a non-metal or metalloid to those atoms.", "Electrons between the atoms, as in an electride, count as an atom's unless the density has a maximum there.", "The values leave out spin–orbit coupling."], "values": {"mean_charges_e": {"Pt": -0.71, "Zn": 0.66, "Ga": 0.9}, "charges_of_unlike_sites_e": {"Pt1": -0.67, "Pt2": -0.68, "Pt3": -0.75}, "mean_basin_volumes_Å3": {"Pt": 18.3, "Zn": 10.3, "Ga": 10.2}}, "structure": {"cell": {"a": 2.844, "c": 17.642}, "sites": [["Pt", "1a", 0, 0, 0], ["Pt", "2g", 0, 0, 0.1986], ["Pt", "2g", 0, 0, 0.4017], ["Zn", "2h", 0.5, 0.5, 0.099], ["Zn", "2h", 0.5, 0.5, 0.2968], ["Ga", "1d", 0.5, 0.5, 0.5]], "relaxed_in": "r²SCAN", "starting_structure": "a calculated one from the Alexandria database"}, "ground_state": {"method": "r²SCAN", "program": "our DFT code", "energy_above_hull_meV_per_atom": 27, "magnetic_order": "none"}, "run_times": {"this_property": ["Our DFT code, r²SCAN single point with Bader charges (10 atoms, 576 k-points): 27 s on 4 vCPUs (AMD EPYC)."]}}